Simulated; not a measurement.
{"formula": "CrFeNi2", "space_group": "I4/mmm", "property": "altermagnetism and spin splitting", "method": {"name": "r²SCAN", "program": "dft", "known_error": "Its classing of a given order agreed with a second analysis for all 137 antiferromagnets in our tests, so it is as sure as the calculated order and structure."}, "notes": ["In the calculated order, spins are opposed in all of the Cr–Fe pairs at 2.53 Å and in none at 3.56 Å. The real crystal's pattern can be another.", "The remaining notes are on the crystal's structure and ground state.", "r²SCAN puts the magnetic metals Cr, Fe and Co too low in energy beside many of their compounds, so one that has been made can seem unstable, most of all where that element is among its competing phases.", "r²SCAN can give a metal moments that are too large, or that the real one lacks, and can choose the wrong order."], "values": {"is_altermagnet": false, "largest_spin_moment_within_a_sphere_μB": 3.01}, "structure": {"cell": {"a": 3.582, "c": 7.118}, "sites": [["Cr", "2a", 0, 0, 0], ["Fe", "2b", 0, 0, 0.5], ["Ni", "4d", 0, 0.5, 0.25]], "relaxed_in": "r²SCAN", "starting_structure": "a calculated one from the Alexandria database"}, "ground_state": {"method": "r²SCAN", "program": "dft", "energy_above_hull_meV_per_atom": 90, "magnetic_order": "antiferromagnetic"}, "notes_on_the_results": {"notes": ["It isn't an altermagnet, since a translation takes one spin's atoms to the other's, which makes the two spins' bands the same at every k-point. None of the orders that were searched is one."]}}